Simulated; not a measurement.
{"formula": "Sr2Bi2O2S3", "space_group": "C2/m", "property": "point defect", "of": {"defect": "Bi vacancy"}, "method": {"name": "HSE06 supercell at one k-point, with the atoms held where r²SCAN left them after a search in PBEsol, and corrected for its size", "program": "VASP 6.6.1, with our DFT code for the band gap and the permittivities, and pydefect 0.10.1 for the correction", "known_error": "This sort of defect wasn't checked systematically, but donors' levels deeper than 0.1 eV were 0.3 eV from measured ones on average, and anion vacancies' 0.5 eV; it binds localised holes less deeply than our study in r²SCAN, by up to 2 eV in the widest gaps."}, "notes": ["Charges from +3 to −3 were calculated, in a supercell of 54 atoms whose images lie 10.0 Å apart. There, at one mean-value k-point, away from Γ, VASP relaxed 40 defect structures with PBEsol, and then, with r²SCAN, the best at each charge that the defect held. A relaxation stops, often at its first step in the second functional, once it is predicted to gain under 4 meV more in the first or 8 meV in the second, and that gain is counted. One that runs out of steps may have up to 50 meV left. The size correction (after Kumagai and Oba) uses a static permittivity of 12 to 109 by axis.", "At a charge of −1 or above, the vacancy's holes can bond the anions around it in many ways. So further starting structures brought those anions together, or moved one towards the empty site. The most promising new structures, if any, were also relaxed in r²SCAN, and count where it finds them clearly lower. A still lower one isn't ruled out.", "Only the nearest neighbours are listed, so longer bonds may be left out.", "The remaining notes are on the crystal's structure and ground state.", "Without spin–orbit coupling, the gap in r²SCAN of a compound of Pb, Bi or Po can be far wider than the real one, as it is in PbTe and Bi₂Te₃.", "With spin–orbit coupling a gap in r²SCAN is usually too narrow, so it needn't be nearer the real one than the gap without."], "structure": {"cell": {"a": 13.143, "b": 3.981, "c": 9.514, "beta": 124.19}, "sites": [["Sr", "4i", 0.0981, 0, 0.3913], ["Bi", "4i", 0.3079, 0, 0.8642], ["O", "4i", 0.313, 0, 0.6509], ["S", "2a", 0, 0, 0], ["S", "4i", 0.3705, 0, 0.2865]], "relaxed_in": "r²SCAN", "starting_structure": "a calculated one, made by putting other elements into a structure from the Materials Project or the Crystallography Open Database and relaxing it with the learned potential PET-OMat"}, "values": {"host_band_gap_eV": 2.08, "stable_charges": [3, 1, -1, -3], "further_charges_may_be_stable": true, "transition_levels": [{"charges": "+3/+1", "above_valence_band_eV": 0.55, "below_conduction_band_eV": 1.53}, {"charges": "+1/-1", "above_valence_band_eV": 0.95, "below_conduction_band_eV": 1.13}, {"charges": "-1/-3", "above_valence_band_eV": 0.97, "below_conduction_band_eV": 1.11}]}, "ground_state": {"method": "r²SCAN", "program": "our DFT code", "energy_above_hull_meV_per_atom": 0, "magnetic_order": "none"}, "notes_on_the_results": {"notes": ["VASP then ran HSE06 on six of the defect's structures and on the perfect cell, with the atoms held. Those are the states that were stable in r²SCAN or might become so, and the hybrid hasn't tested any other charge. The valence-band top is the perfect cell's highest level, moved by r²SCAN's step from its k-point to the true top, and the gap of 2.1 eV is HSE06's by our DFT code. These values leave out spin–orbit coupling, which narrows the ground state's gap by 0.47 eV.", "As the Fermi level rises through the gap, the defect's charge goes from +3 to +1, then −1, then −3. (+3/+1) lies 0.55 eV above the valence-band top and 1.53 eV below the conduction-band bottom. It takes more than one electron at once, and there the charge +2 lies at most 0.55 eV higher (which is what a free hole adds to the charge of +1), so the size of any negative U isn't known. (+1/−1) lies 0.95 eV above the valence-band top and 1.13 eV below the conduction-band bottom. It takes more than one electron at once (negative U), and there the charge 0 lies 0.57 eV higher. (−1/−3) lies 0.97 eV above the valence-band top and 1.11 eV below the conduction-band bottom. It takes more than one electron at once (negative U), and there the charge −2 lies 0.44 eV higher.", "Counting from the valence-band top, the study from r²SCAN's energies, in the same gap, has (+3/+1) at 0.39 eV; (+1/−2) at 0.80 eV; (−2/−3) at 0.94 eV. That study's energy at a charge of −2 isn't plain r²SCAN's, whose self-interaction tends to spread a carrier. The trapped hole's energy is taken from its orbital, as calculated in the same structure without that carrier.", "At a charge of −3, its nearest O (at first 2.07 Å away) moves about 0.25 Å outwards. At a charge of −1, one S atom nearby moves 1.3 Å towards the site, and then has 1 O at 1.66 Å. At a charge of +1, one S atom nearby moves 2.4 Å, into the empty site, and then has 1 O at 1.61 Å and 1 S at 2.09 Å. At a charge of +3, one S atom nearby moves 2.6 Å, into the empty site, and then has 1 O at 1.60 Å and 1 S at 2.08 Å, and 5 atoms have between them formed 1 O–S bond of 1.60 Å and 2 S–S bonds of 2.08 to 2.13 Å.", "With self-interaction taken out, the study in r²SCAN traps a hole 0.94 eV from the valence-band top, at a charge of −2. Methods can differ by half an eV or more on such a carrier, even on one structure."]}, "run_times": {"this_property": ["Our DFT code, r²SCAN single point (9 atoms, 48 k-points): 7 s on 4 vCPUs (AMD EPYC).", "Our DFT code, HSE06 single point with band energies (9 atoms, 54 k-points, bands at 4 k-points): 1.7 min on 16 vCPUs (Intel Xeon).", "Our DFT code, r²SCAN single point with band energies (9 atoms, 108 k-points, bands at 4 k-points): 9 s on 4 vCPUs (Intel Xeon 6975P-C).", "Our DFT code, r²SCAN DFPT Γ-point phonons, permittivity and Born charges with their ground state (9 atoms, 81 k-points, further k-points of its own for the field's response): 54 s on 16 vCPUs (AMD EPYC).", "Our DFT code, r²SCAN DFPT Γ-point phonons with their ground state (9 atoms, 300 k-points): 41 s on 16 vCPUs (AMD EPYC).", "pydefect, finite-size charge corrections, 56 runs: 1 to 4 s each on 4 vCPUs, summing to 1.9 min.", "Its runs, timed or not, include those on the perfect crystal, and the semilocal search for the defect's structures."]}}